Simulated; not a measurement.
{"formula": "Cs2CaMgBi2", "space_group": "P-4m2", "property": "Bader charges", "method": {"name": "r²SCAN+rVV10, with Bader's analysis of the density", "program": "our DFT code", "known_error": "In our tests on over 100 crystals, our DFT code's and VASP's mean charges of an element differed by 0.01 e in the median, and by about 0.3 e at most, in perchlorates, where our DFT code's match a calculation with all the electrons."}, "notes": ["A Bader charge is not an oxidation state: in a salt it's usually smaller, and in an alloy it also counts how the atoms share the space.", "Our own script averages the atoms' charges, and gives any maximum of the density on a bond between two like atoms of a non-metal or metalloid to those atoms.", "The values leave out spin–orbit coupling.", "The remaining notes are on the crystal's structure and ground state.", "Without spin–orbit coupling, the gap in r²SCAN+rVV10 of a compound of Pb, Bi or Po can be far wider than the real one, as it is in PbTe and Bi₂Te₃.", "With spin–orbit coupling a gap in r²SCAN+rVV10 is usually too narrow, so it needn't be nearer the real one than the gap without."], "values": {"mean_charges_e": {"Cs": 0.68, "Ca": 1.35, "Mg": 1.4, "Bi": -2.05}, "mean_basin_volumes_Å3": {"Cs": 43.5, "Ca": 16.2, "Mg": 10.7, "Bi": 65.0}}, "structure": {"cell": {"a": 5.222, "c": 8.988}, "sites": [["Cs", "2g", 0, 0.5, 0.3603], ["Ca", "1a", 0, 0, 0], ["Mg", "1b", 0.5, 0.5, 0], ["Bi", "2g", 0, 0.5, 0.8089]], "relaxed_in": "r²SCAN+rVV10", "starting_structure": "a calculated one from the Open Quantum Materials Database"}, "ground_state": {"method": "r²SCAN+rVV10", "program": "our DFT code", "energy_above_hull_meV_per_atom": 1, "magnetic_order": "none"}, "run_times": {"this_property": ["Our DFT code, r²SCAN+rVV10 single point with Bader charges (6 atoms, 150 k-points): 22 s on 4 vCPUs (Intel Xeon)."]}}